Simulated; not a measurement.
{"formula": "LaYAs2", "space_group": "P4/mmm", "property": "electric field gradients and quadrupole couplings", "method": {"name": "r²SCAN+rVV10", "program": "dft", "known_error": "In our tests on 74 crystals, 83 quadrupole couplings of various elements lay typically 10% from the measured ones, and within 25% four times in five, though small ones can be far off."}, "notes": ["The gradients are for atoms at rest. Vzz is the tensor's principal value of largest size. A coupling is the size of eQVzz/h, for the isotope's tabulated quadrupole moment Q (Stone, IAEA, INDC(NDS)-0833, 2021). A site's number counts its element's sites in the structure's order."], "caution": "Some of these results are doubtful; see the notes after them.", "structure": {"cell": {"a": 4.248, "c": 5.998}, "sites": [["La", "1a", 0, 0, 0], ["Y", "1d", 0.5, 0.5, 0.5], ["As", "1b", 0, 0, 0.5], ["As", "1c", 0.5, 0.5, 0]], "relaxed_in": "r²SCAN+rVV10", "starting_structure": "a calculated one from the Alexandria database"}, "values": {"sites": {"La": {"Vzz_1e21_V_per_m2": 0.34, "asymmetry": 0.0, "isotope": "139La", "quadrupole_coupling_size_MHz": 1.7, "highest_NQR_line_MHz": 0.364}, "Y": {"Vzz_1e21_V_per_m2": -0.51, "asymmetry": 0.0}, "As1": {"Vzz_1e21_V_per_m2": -4.61, "asymmetry": 0.0, "Vzz_axis": "along c (towards a neighbouring La)", "isotope": "75As", "quadrupole_coupling_size_MHz": 34.6, "highest_NQR_line_MHz": 17.3}, "As2": {"Vzz_1e21_V_per_m2": 4.7, "asymmetry": 0.0, "Vzz_axis": "along c (towards a neighbouring Y)", "isotope": "75As", "quadrupole_coupling_size_MHz": 35.4, "highest_NQR_line_MHz": 17.7}}}, "ground_state": {"method": "r²SCAN+rVV10", "program": "dft", "energy_above_hull_meV_per_atom": 48, "magnetic_order": "none"}, "notes_on_the_results": {"notes": ["By Löwdin's projections, As1's p orbital along the axis of Vzz holds 1.33 electrons, and the two across it 1.36 each on average; As2's p orbital along the axis of Vzz holds 1.35 electrons, and the two across it 1.32 each on average. These counts move charge from anions to cations, so they compare only between sites with like neighbours, and to about 0.03 electron. In our tests an imbalance of under 0.2 electron followed the gradient poorly.", "At La and Y, a coarser mesh of k-points may change the gradient by up to a quarter, or by 0.04 × 10²¹ V/m² where it is small.", "The remaining notes are on the crystal's structure and ground state.", "Another structure of this formula, one from Alexandria in space group R-3m, lies 36 meV per atom below the crystal."]}, "run_times": {"this_property": ["r²SCAN+rVV10 single point with electric field gradients, 2 runs (4 atoms): 16 s (3,528 k-points) and 30 s (8,788 k-points) on 16 vCPUs (Intel Xeon).", "r²SCAN+rVV10 single point (4 atoms, 1,936 k-points): 18 s on 4 vCPUs (Intel Xeon).", "Together these used 13 vCPU-minutes."]}}